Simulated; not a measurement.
{"material": "rutile TiO₂ with 1 Ga for Ti and 1 Ta for Ti in 16 formula units, in the lowest arrangement found, stress-free", "wanted": "its permittivity, soft modes and gap, as a capacitor's dielectric", "series": ["rutile TiO₂ with 1 M for Ti and 1 Ta for Ti in 16 formula units, in the lowest arrangement found, stress-free: M changes", "rutile TiO₂ with 1 Ga for Ti in 16 formula units, made neutral, in the lowest arrangement found, stress-free: what makes it neutral changes", "rutile TiO₂ with 1 Ga for Ti and 1 M for Ti in 16 formula units, in the lowest arrangement found, stress-free: M changes", "rutile TiO₂ with n times 1 Ga for Ti and 1 Ta for Ti, in the lowest arrangement found, stress-free: the share changes"], "method": "Plane-wave PAW DFT in VASP 6.6.1 (a patched build, r10), at 0 K and without spin, in a neutral periodic cell, Ti₁₄GaTaO₃₂. It has a cutoff of 600 eV, mostly the GW potentials, a correction for Pulay stress, and 8 k-points, moved a quarter of a step off Γ. The learned potential PET-MAD relaxed all 6 distinct arrangements of the added and missing atoms. It then searched for distortions from 190 shaken starts, and PBEsol relaxed its lowest 6 minima and went on from the lowest. The arrangements had two searches, of which the second and longer favoured symmetric ones, and replaced the first only if PBEsol put it 3 meV per formula unit lower. Each functional relaxed the atoms and the lattice itself, and went on downhill wherever a vibration at Γ was unstable, alone or with a strain, whose stiffness was taken from the learned potential. So only distortions with this cell's period were tried. Force constants are by central differences: along all 141 directions in PBEsol, and along the soft and polar ones (20 in r²SCAN+rVV10 and 24 in the LDA) in the others, with PBEsol's between the rest. Optical permittivities and Born charges are by perturbation theory, which VASP doesn't have for meta-GGAs. So each permittivity that is labelled r²SCAN+rVV10 has that functional's structure and forces, but PBEsol's optical part and Born charges on that structure. For fields of 1 MV/cm, the atoms are relaxed at fixed strain under the field's forces on their zero-field Born charges, with the symmetry that the field leaves. Gaps are on a finer mesh through Γ. A hybrid's is for the r²SCAN+rVV10 structure, as PBEsol's gap there plus the hybrid's change from it on a coarse mesh. The dielectric-dependent hybrid is PBE0 with its share of exact exchange set to 1 over PBEsol's mean optical permittivity there. In r²SCAN+rVV10 the force on an atom of Ga has a numerical ripple as it crosses the real-space grid. That was measured by sliding the whole crystal rigidly, at one k-point, and taken off the force constants, though some of it remains in the structure and in the values in a field. ", "definitions": "Permittivities are relative and at fixed strain, for one domain with classical ions at 0 K, and have no part from moving walls, hopping defects or carriers. a, b and c are the conventional axes of the ideal rutile structure, as this cell deforms them. Where it shears them, values along a, b and c are along the three perpendicular directions that lie nearest to them. A mean is a third of the trace. A numerical range is for every force constant being 0.1 eV/Å² stiffer or softer, and a permittivity is given as over a value where a direction that carries a dipole is too flat to resolve. The permittivity between two fields is the change in electric displacement over the change in field, each applied to the relaxed cell. An axis's soft mode is the lowest transverse vibration that gives at least a tenth of the ions' permittivity along it, or else the one that gives most. Where several give about a tenth, a slight change in the forces can change which that is. A negative frequency is an imaginary one. A polar distortion is one that allows a polarisation which the ions on their ideal sites wouldn't, and may be only a dopant's off-centring. Shifts are from the nearest ideal sites, less the anions' mean shift. Their polarisation has no part from the electrons, and includes that of the atoms that move around a dopant or vacancy, which isn't ferroelectricity. Space groups hold within 0.012 Å, and coordinations are Hoppe's effective ones. A cell's framework is the bonds of the cations on Ti's sites, up to 1.3 times each one's mean length. The cell counts as its phase while it keeps most of the ideal framework's bonds, gains few others, and keeps roughly its shape, so it may be tilted, distorted, or rebuilt around a dopant.", "known_errors": ["Against measurements, where the first method is judged by marks that were set beforehand. In these checks alone, a cell with any polar distortion counts as having a 1/ε of 0, since none of the measured crystals is ferroelectric.", "1/ε of rutile, anatase, SnO₂ and GeO₂ at room temperature, in r²SCAN+rVV10, PBEsol and the LDA: 7 values are off by a mean 27%, 31% and 21%, or with signs −23%, −31% and −19% (mark 20%). That misses.", "1/ε of rutile, titanates and BaZrO₃ under 50 K, in r²SCAN+rVV10, PBEsol and the LDA: 6 values are off by a mean 32%, 49% and 31%, or with signs −27%, −49% and −2.7% (mark 20%). That misses.", "1/ε between undoped oxides or their axes, in r²SCAN+rVV10, PBEsol and the LDA: 20 changes are off by 23%, 24% and 26% of their mean size (mark 50%); the sign is right in 20, 20 and 20 of 20 (mark 80%). That passes. Scored again afterwards, with each polar cell's own permittivity: 20 changes are off by 24%, 26% and 26% of their mean size; the sign is right in 20, 19 and 20 of 20.", "1/ε with doping or alloying, in rutile, perovskites and MgO, where Al in rutile has only a sign, in r²SCAN+rVV10, PBEsol and the LDA: 7 changes are off by 132%, 122% and 136% of their mean size (mark 50%); the sign is right in 8, 5 and 7 of 10 (mark 80%). That misses. Scored again afterwards, with each polar cell's own permittivity: 7 changes are off by 62%, 72% and 63% of their mean size; the sign is right in 8, 6 and 7 of 10.", "SrTiO₃'s permittivity between ±1 MV/cm at room temperature, from a fit that is probably extrapolated, and which of two directions in rutile a field lowers more, in r²SCAN+rVV10, PBEsol and the LDA: 1 value is off by 39%, 54% and 17%, or with signs 39%, 54% and 17% (mark 30%); the sign is right in 1, 1 and 1 of 1 (mark 100%). That misses.", "Undoped oxides' soft modes at room temperature, in r²SCAN+rVV10, PBEsol and the LDA: 11 values are off by a mean 17%, 27% and 15%, or with signs −14%, −27% and −9% (mark 15%). That misses.", "Undoped oxides' lattice constants at room temperature, in r²SCAN+rVV10, PBEsol and the LDA: 12 values are off by a mean 0.2%, 0.3% and 1.2%, or with signs −0.2%, −0.3% and −1.2% (mark 0.5%). That passes.", "Undoped oxides' optical permittivity, which for the first method is PBEsol's on its structure, in r²SCAN+rVV10, PBEsol and the LDA: 7 values are off by a mean 15%, 16% and 15%, or with signs 15%, 16% and 15% (mark 10%). That misses.", "Undoped oxides' gaps, mostly optical ones, in HSE06, the dielectric-dependent hybrid, r²SCAN+rVV10, PBEsol and the LDA: 18 values are off by a mean 8%, 6%, 29%, 42% and 40%, or with signs −2.6%, 3.0%, −29%, −42% and −40% (mark 10%); 11 changes are off by 38%, 20%, 38%, 48% and 43% of their mean size (mark 50%); the sign is right in 10, 11, 10, 9 and 10 of 11 (mark 80%). That passes.", "Undoped rutile TiO₂ is much too soft here. Its permittivity in r²SCAN+rVV10 is about 270 along a and 440 along c, against a measured 90 and 167 at room temperature, and 115 and 251 at 4 K (Samara and Peercy). So it probably turns polar too readily with strain or dopants. In PBEsol even the stress-free crystal distorts, by its vibration at (½, ½, ¼), which the real one doesn't.", "A ferroelectric cell's permittivity is that of one frozen domain. So a dopant or strain that makes it more polar can lower it here, and yet raise it at room temperature, by bringing the Curie point nearer. No such permittivity has a check against measurements.", "A finer k-mesh moved a soft mode's force constant by up to 0.1 eV/Å² in rutile, anatase and SrTiO₃, which is about 3% of a permittivity of 100, and 30% of one of 1,000. Equivalent axes can differ by as much. Four cases were repeated whole on finer meshes, which moved their gaps by under 1%.", "In the first 63 repeats in Quantum ESPRESSO, with other potentials, PBEsol's 1/ε differed by a median 3%. Soft crystals differed more: KTaO₃'s permittivity was about 330 here and 2,500 there, and BaO's 109 and 75.", "A doped cell is one arrangement, and not an average over them. So the arrangement, and the cell's shape, can decide the sign of a change, and of a trend with the share.", "The learned potential slightly favours polar forms. Of the first 135 cells that were searched again from another seed, two ended lower, by 1 and 4 meV per formula unit. "], "doubts": ["Some of these results are doubtful; see the notes after them."], "optical_permittivity_along_a_b_c": {"LDA": [7.06, 7.06, 8.34]}, "its_share_of_the_ions'_permittivity": {"r²SCAN+rVV10": [0.3, 0.3, 0.33], "LDA": [0.21, 0.21, 0.25]}, "gap_eV": {"r²SCAN+rVV10": 2.24, "LDA": 1.87, "HSE06": 3.44, "dielectric-dependent hybrid": 3.1}, "dielectric-dependent_hybrid's_share_of_exact_exchange": 0.134, "space_group": {"r²SCAN+rVV10": "Fmmm", "PBEsol": "Fmmm", "LDA": "Fmmm"}, "a_b_c_A": {"r²SCAN+rVV10": [4.592, 4.592, 2.96], "LDA": [4.56, 4.56, 2.929]}, "angles_deg": {"r²SCAN+rVV10": [90.0, 90.0, 89.9], "LDA": [90.0, 90.0, 89.9]}, "volume_per_formula_unit_A3": {"r²SCAN+rVV10": 31.2, "LDA": 30.46}, "mean_polar_shift_of_Ti_along_a_b_c_A": {"r²SCAN+rVV10": [0.0, 0.0, 0.0], "LDA": [0.0, 0.0, 0.0]}, "what_explains_them_in_r²SCAN+rVV10": {"by_element": {"Ti": {"mean_bond_A": 1.954, "shortest_bond_A": 1.889, "coordination": 5.9, "largest_shift_A": 0.08}, "Ta": {"mean_bond_A": 1.976, "shortest_bond_A": 1.97, "coordination": 6.0, "largest_shift_A": 0.0}, "Ga": {"mean_bond_A": 1.97, "shortest_bond_A": 1.97, "coordination": 6.0, "largest_shift_A": 0.0}, "O": {"largest_shift_A": 0.02}}, "framework's_bonds": {"ideal": 96, "lost": 0, "new": 0}, "valence_edge": {"over_the_mean_potential_at_the_oxygen_cores_eV": 122.78, "elements'_shares": {"O": 0.98}}, "conduction_edge": {"over_the_mean_potential_at_the_oxygen_cores_eV": 125.02, "elements'_shares": {"Ti": 0.95}}}, "changes": {"from": "rutile TiO₂, stress-free", "the permittivity between fields of ±1 MV/cm along the most polarisable axis": {"r²SCAN+rVV10": -116.0, "LDA": -114.0, "methods_agree_on_the_sign": "yes"}, "the gap, in eV": {"r²SCAN+rVV10": 0.03, "LDA": 0.03, "HSE06": 0.04, "dielectric-dependent hybrid": 0.1, "methods_agree_on_the_sign": "too close to tell"}}, "r²SCAN+rVV10_structure": {"cell_A": [[4.597, 4.597, 5.92], [4.597, 4.597, -5.92], [-4.586, 4.586, -5.92]], "fractional_positions": {"Ti": "0.1250 0.3750 0.0000; 0.9940 0.0060 0.9888; 0.3750 0.1250 0.0000; 0.1224 0.8776 0.5000; 0.9935 0.4941 0.5000; 0.2441 0.2435 0.5000; 0.6276 0.3724 0.5000; 0.5059 0.0065 0.5000; 0.2448 0.7552 0.9888; 0.6250 0.8750 0.0000; 0.5052 0.4948 0.0112; 0.8750 0.6250 0.0000; 0.7560 0.2440 0.0112; 0.7565 0.7559 0.5000", "Ta": "0.3750 0.6250 0.5000", "Ga": "0.8750 0.1250 0.5000", "O": "0.0999 0.0971 0.5000; 0.2226 0.2774 0.6952; 0.4730 0.0270 0.6960; 0.0274 0.4726 0.3048; 0.0975 0.5982 0.9994; 0.2770 0.2230 0.3040; 0.1519 0.1524 0.9994; 0.3482 0.3475 0.0006; 0.5981 0.0976 0.0006; 0.0269 0.9731 0.8039; 0.2778 0.7222 0.8045; 0.1500 0.6533 0.5000; 0.3467 0.8500 0.5000; 0.5284 0.4716 0.8067; 0.2216 0.7784 0.1933; 0.4033 0.4000 0.5000; 0.6000 0.5967 0.5000; 0.7768 0.2232 0.8045; 0.4722 0.5278 0.1955; 0.6501 0.1529 0.5000; 0.8471 0.3499 0.5000; 0.7231 0.2769 0.1961; 0.9732 0.0268 0.1955; 0.7226 0.7774 0.6952; 0.9730 0.5270 0.6960; 0.5274 0.9726 0.3048; 0.4018 0.9025 0.9994; 0.7770 0.7230 0.3040; 0.6525 0.6518 0.0006; 0.8476 0.8481 0.9994; 0.9024 0.4019 0.0006; 0.9029 0.9001 0.5000"}}, "notes_on_the_results": {"doubts": ["In PBEsol a vibration that carries a dipole is so soft that the static permittivity along b (the most polarisable axis in PBEsol) is uncertain by more than 20%.", "The functionals differ more than twofold on the static permittivity along b (the most polarisable axis in PBEsol).", "In PBEsol a vibration is so flat that the space group, and the directions of any tilts or polarisation, aren't settled."]}, "run_times": ["a search with the learned potential PET-MAD, 3 runs (48 atoms): 178 to 311 s each on 16 vCPUs (AMD EPYC).", "a search with the learned potential PET-MAD, 3 runs (48 atoms): 179 to 331 s each on 32 vCPUs (AMD EPYC).", "PBEsol relaxation in VASP, 20 runs (48 atoms): 146 to 1,200 s each on 32 vCPUs (AMD EPYC, Intel Xeon).", "PBEsol forces on displaced atoms in VASP, 8 runs (48 atoms): 1,606 to 2,657 s each on 32 vCPUs (AMD EPYC, Intel Xeon).", "r²SCAN+rVV10 relaxation in VASP, 3 runs (48 atoms): 974 to 1,811 s each on 32 vCPUs (AMD EPYC, Intel Xeon).", "PBEsol permittivity and Born charges by perturbation theory in VASP, 3 runs (48 atoms): 1,846 to 3,270 s each on 32 vCPUs (AMD EPYC, Intel Xeon).", "r²SCAN+rVV10 forces on displaced atoms in VASP, 9 runs (48 atoms): 1,039 to 2,351 s each on 32 vCPUs (AMD EPYC, Intel Xeon).", "r²SCAN+rVV10 forces on a crystal that slides across the grid in VASP, 2 runs (48 atoms): 2,252 to 2,306 s each on 16 vCPUs (Intel Xeon).", "r²SCAN+rVV10 relaxation under constant forces in VASP, 3 runs (48 atoms): 1,950 to 3,498 s each on 32 vCPUs (AMD EPYC, Intel Xeon).", "r²SCAN+rVV10 levels on a fine mesh in VASP (48 atoms): 1,260 s on 32 vCPUs (Intel Xeon).", "PBEsol relaxation under constant forces in VASP, 2 runs (48 atoms): 387 to 1,265 s each on 32 vCPUs (AMD EPYC).", "PBEsol levels on a fine mesh in VASP, 4 runs (48 atoms): 546 to 1,061 s each on 32 vCPUs (AMD EPYC, Intel Xeon).", "LDA relaxation in VASP, 3 runs (48 atoms): 200 to 1,210 s each on 32 vCPUs (AMD EPYC).", "LDA forces on displaced atoms in VASP, 5 runs (48 atoms): 256 to 1,676 s each on 32 vCPUs (AMD EPYC, Intel Xeon).", "LDA permittivity and Born charges by perturbation theory in VASP (48 atoms): 3,050 s on 32 vCPUs (AMD EPYC).", "LDA relaxation under constant forces in VASP (48 atoms): 983 s on 32 vCPUs (AMD EPYC).", "LDA levels on a fine mesh in VASP (48 atoms): 987 s on 32 vCPUs (AMD EPYC).", "HSE06 single point in VASP, 3 runs (48 atoms): 2,619 to 5,347 s each on 32 vCPUs (AMD EPYC, Intel Xeon).", "dielectric-dependent hybrid single point in VASP (48 atoms): 2,610 s on 32 vCPUs (AMD EPYC)."]}